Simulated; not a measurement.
{"formula": "Sr2HgBr6", "space_group": "P2_1/c", "property": "electric field gradients and quadrupole couplings", "method": {"name": "r²SCAN+rVV10", "program": "dft", "known_error": "These runs use's own PAW data, which differ from the ground state's."}, "notes": ["The gradients are for atoms at rest. Vzz is the tensor's principal value of largest size. A coupling is the size of eQVzz/h, for the isotope's tabulated quadrupole moment Q (Stone, IAEA, INDC(NDS)-0833, 2021). A site's number counts its element's sites in the structure's order.", "Spin–orbit coupling is left out, which can move the gradients at and beside Hg. In our tests it moved some heavy elements' by next to nothing, and Bi's in Bi₂Se₃ by over half.", "We haven't compared a gradient at Hg with measurement, so the known error doesn't cover it.", "The remaining notes are on the crystal's structure and ground state.", "The gap of a halide in r²SCAN+rVV10 is typically 25 to 35% too narrow, by our tests."], "caution": "Some of these results are doubtful; see the notes after them.", "structure": {"cell": {"a": 6.912, "b": 8.062, "c": 11.883, "beta": 124.45}, "sites": [["Sr", "4e", 0.2951, 0.1165, 0.749], ["Hg", "2a", 0, 0, 0], ["Br", "4e", 0.1297, 0.0317, 0.2582], ["Br", "4e", 0.2228, 0.6764, 0.0577], ["Br", "4e", 0.4064, 0.1767, 0.0622]], "relaxed_in": "r²SCAN+rVV10", "starting_structure": "a calculated one from the Alexandria database"}, "values": {"sites": {"Sr": {"Vzz_1e21_V_per_m2": -2.91, "asymmetry": 0.23, "isotope": "87Sr", "quadrupole_coupling_size_MHz": 21.5, "highest_NQR_line_MHz": 3.56}, "Hg": {"Vzz_1e21_V_per_m2": -16.4, "asymmetry": 0.61, "Vzz_axis": "towards a neighbouring Br", "isotope": "201Hg", "quadrupole_coupling_size_MHz": 154, "highest_NQR_line_MHz": 81.5}, "Br1": {"Vzz_1e21_V_per_m2": 21.7, "asymmetry": 0.5, "isotope": "79Br", "quadrupole_coupling_size_MHz": 162, "highest_NQR_line_MHz": 84.3}, "Br2": {"Vzz_1e21_V_per_m2": -13.0, "asymmetry": 0.85, "isotope": "79Br", "quadrupole_coupling_size_MHz": 97.0, "highest_NQR_line_MHz": 54.1}, "Br3": {"Vzz_1e21_V_per_m2": 9.03, "asymmetry": 0.44, "isotope": "79Br", "quadrupole_coupling_size_MHz": 67.4, "highest_NQR_line_MHz": 34.8}}}, "ground_state": {"method": "r²SCAN+rVV10", "program": "dft", "energy_above_hull_meV_per_atom": 17, "magnetic_order": "none"}, "notes_on_the_results": {"notes": ["Where the asymmetry is near 1, Vzz's sign and axis say little."]}, "run_times": {"this_property": ["r²SCAN+rVV10 single point with electric field gradients (18 atoms, 72 k-points): 35 s on 4 vCPUs (Intel Xeon)."]}}